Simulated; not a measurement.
{"formula": "CrNbTe5", "space_group": "P2_1/m", "property": "band gap", "method": {"name": "HSE06, without phonons or spin–orbit coupling", "program": "dft", "known_error": "In our tests HSE06 left no gap in two magnets that are measured to have one of about 1 eV or more."}, "notes": ["The calculation keeps the crystal's symmetry, so it could miss a gap that needs orbitals or charges to order, or atoms to pair.", "The remaining notes are on the crystal's structure and ground state.", "r²SCAN+rVV10 can give a metal moments that are too large, or that the real one lacks, and can choose the wrong order."], "caution": "The crystal's structure or ground state is in some doubt; see the notes after the results.", "values": {"band_gap_eV": 0.0}, "structure": {"cell": {"a": 9.992, "b": 3.766, "c": 11.354, "beta": 115.48}, "sites": [["Cr", "2e", 0.0705, 0.25, 0.388], ["Nb", "2e", 0.7654, 0.25, 0.8723], ["Te", "2e", 0.022, 0.25, 0.1335], ["Te", "2e", 0.1385, 0.25, 0.646], ["Te", "2e", 0.3277, 0.25, 0.9851], ["Te", "2e", 0.4693, 0.25, 0.2544], ["Te", "2e", 0.7236, 0.25, 0.5951]], "relaxed_in": "r²SCAN+rVV10", "starting_structure": "a guess, made by putting other elements into another crystal's structure, and relaxing or resizing it with learned potentials"}, "ground_state": {"method": "r²SCAN+rVV10", "program": "dft", "energy_above_hull_meV_per_atom": 3, "band_gap_eV": 0.0, "band_gap_with_spin_orbit_eV": 0.0, "magnetic_order": "antiferromagnetic"}, "notes_on_the_results": {"notes": ["The valence and conduction bands overlap, by at least 0.15 eV.", "The remaining notes are on the crystal's structure and ground state.", "The ground state's bands, in r²SCAN+rVV10, touch or overlap only slightly, and that functional can close a real gap."]}, "run_times": {"this_property": ["HSE06 single point with band energies, 2 runs (28 atoms, 10 k-points, bands at 10 k-points, spin-polarised): 3.1 to 3.4 min each on 32 vCPUs.", "PBEsol+U single point, 6 runs (28 atoms, 6 k-points, spin-polarised): 26 to 42 s each on 4 vCPUs (AMD EPYC), summing to 3.7 min.", "PBEsol+U search for the lowest filling of the orbitals (28 atoms, 6 k-points, spin-polarised, light settings): 4.2 min on 16 vCPUs (AMD EPYC).", "Together these used 4.9 vCPU-hours."]}}